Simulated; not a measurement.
{"formula": "PdSn(BO3)2", "space_group": "P-1", "property": "Bader charges", "method": {"name": "r²SCAN, with Bader's analysis of the density", "program": "our DFT code", "known_error": "In our tests on over 100 crystals, our DFT code's and VASP's mean charges of an element differed by 0.01 e in the median, and by about 0.3 e at most, in perchlorates, where our DFT code's match a calculation with all the electrons."}, "notes": ["Sites are numbered by element in the order of the structure's list, and are given only where an element's atoms differ by 0.05 e or more.", "A Bader charge is not an oxidation state: in a salt it's usually smaller, and in an alloy it also counts how the atoms share the space.", "Our own script averages the atoms' charges, and gives any maximum of the density on a bond between two like atoms of a non-metal or metalloid to those atoms.", "The values leave out spin–orbit coupling.", "The remaining notes are on the crystal's structure and ground state.", "In our tests on compounds of Rh, Ir, Pd, Pt or Au with oxygen or a halogen, the gap in r²SCAN was typically 30 to 50% narrower than HSE06's, which may itself be too wide."], "values": {"mean_charges_e": {"Pd": 1.04, "Sn": 2.66, "B": 2.42, "O": -1.42}, "charges_of_unlike_sites_e": {"O1": -1.41, "O2": -1.39, "O3": -1.47}, "mean_basin_volumes_Å3": {"Pd": 15.4, "Sn": 9.8, "B": 1.5, "O": 12.8}}, "structure": {"cell": {"a": 4.723, "b": 4.782, "c": 5.529, "alpha": 87.88, "beta": 69.9, "gamma": 64.75}, "sites": [["Pd", "1a", 0, 0, 0], ["Sn", "1g", 0, 0.5, 0.5], ["B", "2i", 0.4534, 0.8046, 0.2671], ["O", "2i", 0.2033, 0.0855, 0.2459], ["O", "2i", 0.2438, 0.2128, 0.736], ["O", "2i", 0.4099, 0.5434, 0.2913]], "relaxed_in": "r²SCAN", "starting_structure": "a calculated one from the Alexandria database"}, "ground_state": {"method": "r²SCAN", "program": "our DFT code", "energy_above_hull_meV_per_atom": 86, "magnetic_order": "none"}, "run_times": {"this_property": ["Our DFT code, r²SCAN single point with Bader charges (10 atoms, 384 k-points): 8 s on 16 vCPUs (AMD EPYC)."]}}